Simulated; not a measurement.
{"formula": "La3Co4Ga2", "space_group": "C2/m", "property": "electric field gradients and quadrupole couplings", "method": {"name": "r²SCAN", "program": "dft", "known_error": "In our tests on 74 crystals, none a known magnet or with a U, 83 quadrupole couplings lay typically 10% from the measured ones, but small ones can be far off, and in four salts with nearly degenerate d orbitals Fe's Mössbauer splittings were mostly 1.6 to 3 times too large."}, "notes": ["The gradients are for atoms at rest. Vzz is the tensor's principal value of largest size. A coupling is the size of eQVzz/h, for the isotope's tabulated quadrupole moment Q (Stone, IAEA, INDC(NDS)-0833, 2021). A site's number counts its element's sites in the structure's order.", "The gradients are those of the magnetic state, whose order, uneven filling of the orbitals or slight distortion can give a site a gradient or an asymmetry that the structure's symmetry forbids. Where it makes a site's atoms differ, the largest is given. An NQR line leaves out the hyperfine field of that order, which would split it.", "The remaining notes are on the crystal's structure and ground state.", "r²SCAN puts the magnetic metals Cr, Fe and Co too low in energy beside many of their compounds, so one that has been made can seem unstable, most of all where that element is among its competing phases.", "r²SCAN can give a metal moments that are too large, or that the real one lacks, and can choose the wrong order."], "caution": "Some of these results are doubtful; see the notes after them.", "values": {"sites": {"La1": {"Vzz_1e21_V_per_m2": -14.7, "asymmetry": 0.64, "isotope": "139La", "quadrupole_coupling_size_MHz": 73.4, "highest_NQR_line_MHz": 15.0}, "La2": {"Vzz_1e21_V_per_m2": 12.8, "asymmetry": 0.88, "isotope": "139La", "quadrupole_coupling_size_MHz": 63.6, "highest_NQR_line_MHz": 12.5}, "Co1": {"Vzz_1e21_V_per_m2": -2.36, "asymmetry": 0.89, "isotope": "59Co", "quadrupole_coupling_size_MHz": 24.0, "highest_NQR_line_MHz": 4.71}, "Co2": {"Vzz_1e21_V_per_m2": 5.38, "asymmetry": 0.19, "isotope": "59Co", "quadrupole_coupling_size_MHz": 54.6, "highest_NQR_line_MHz": 11.7}, "Ga": {"Vzz_1e21_V_per_m2": 8.7, "asymmetry": 0.33, "Vzz_axis": "at 84° to its shortest bond (to Co)", "isotope": "69Ga", "quadrupole_coupling_size_MHz": 36.0, "highest_NQR_line_MHz": 18.3}}}, "structure": {"cell": {"a": 10.836, "b": 4.254, "c": 7.994, "beta": 100.94}, "sites": [["La", "2a", 0, 0, 0], ["La", "4i", 0.3706, 0, 0.6201], ["Co", "4i", 0.0738, 0, 0.6303], ["Co", "4i", 0.2334, 0, 0.9207], ["Ga", "4i", 0.3375, 0, 0.217]], "relaxed_in": "r²SCAN", "starting_structure": "a calculated one from the Alexandria database"}, "ground_state": {"method": "r²SCAN", "program": "dft", "energy_above_hull_meV_per_atom": 99, "magnetic_order": "antiferromagnetic", "kind_of_order_is_decided_in_this_method": false}, "notes_on_the_results": {"notes": ["By Löwdin's projections, Ga's p orbital along the axis of Vzz holds 0.82 electrons, and the two across it 0.93 each on average. These counts move charge from anions to cations, so they compare only between sites with like neighbours, and to about 0.03 electron. In our tests an imbalance of under 0.2 electron followed the gradient poorly.", "At La1, La2, Co1 and Co2, a coarser mesh of k-points may change the gradient by up to a quarter, or by 0.04 × 10²¹ V/m² where it is small.", "Where the asymmetry is near 1, Vzz's sign and axis say little.", "The remaining notes are on the crystal's structure and ground state.", "The magnetic order is undecided, since the lowest states are too close to rank with confidence."]}, "run_times": {"this_property": ["r²SCAN single point with electric field gradients, 2 runs (18 atoms, spin-polarised): 73 s (240 k-points) and 2.3 min (540 k-points) on 16 vCPUs (AMD EPYC).", "r²SCAN single point (18 atoms, 240 k-points, spin-polarised): 5.9 min on 16 vCPUs (AMD EPYC).", "Together these used 2.5 vCPU-hours."]}}